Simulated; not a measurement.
{"formula": "DyFeTeO6", "space_group": "P-31c", "property": "refractive index and optical absorption", "method": {"name": "r²SCAN+U by independent particles, moved to HSE06's gap, without excitons, local fields, phonons or spin–orbit coupling", "program": "our DFT code", "known_error": "We have no test on magnets or with 4f electrons held in the core, and in our tests on 54 other crystals with direct gaps over 1.2 eV, it missed the refractive index measured below the gap by 3% on average."}, "notes": ["The onsets share the error of HSE06's gap. In our tests on 44 magnetic insulators of 3d metals, HSE06 missed the measured gap, mostly an edge of absorption, by 0.7 eV on average, and was usually too wide.", "The remaining notes are on the crystal's structure and ground state.", "Dy is calculated as trivalent, with its 4f electrons held in the core, so their moment and levels are left out. Its PAW file is pslibrary's, regenerated with an added f projector that was set by agreement with VASP.", "In our tests on oxides, the gap in r²SCAN with a U missed measured ones by 0.5 eV on average, and was about as often too wide as too narrow.", "The ground state's values with spin–orbit coupling are our DFT code's without it, plus the changes that VASP finds in r²SCAN+U, since our DFT code can't add it with our PAW files that hold 4f electrons in the core.", "r²SCAN+U can choose the wrong magnetic order, or give one to a crystal that really has none."], "caution": "Some of these results are doubtful; see the notes after them.", "values": {"refractive_index_at_long_wavelengths": 1.95, "electronic_permittivity": 3.8, "refractive_index_at_589_nm": 1.99, "refractive_index_at_589_nm_by_polarisation": {"across c": 2.02, "along c": 1.93}, "birefringence_at_long_wavelengths": 0.078, "birefringence_at_589_nm": 0.088, "abbe_number": 30, "onset_of_direct_absorption_at_1_per_μm_eV": 3.92, "onset_above_band_gap_eV": 0.05, "onset_of_direct_absorption_at_10_per_μm_eV": 4.6, "direct_absorption_at_589_nm_per_μm": 0, "efficiency_of_an_ideal_solar_cell_0.5_μm_thick_by_direct_absorption_percent": 0.1}, "structure": {"cell": {"a": 5.163, "c": 9.695}, "sites": [["Dy", "2b", 0, 0, 0], ["Fe", "2c", "1/3", "2/3", 0.25], ["Te", "2d", "2/3", "1/3", 0.25], ["O", "12i", 0.0147, 0.3677, 0.6391]], "relaxed_in": "r²SCAN+U (U = 2.5 eV on Fe)", "starting_structure": "a guess, made by putting other elements into another crystal's structure, and relaxing or resizing it with learned potentials"}, "ground_state": {"method": "r²SCAN+U", "program": "our DFT code", "energy_above_hull_meV_per_atom": 2, "magnetic_order_without_4f_moments": "antiferromagnetic"}, "notes_on_the_results": {"notes": ["Every transition is moved up by 1.07 eV, which makes the least direct gap 3.92 eV, as in HSE06. The band gap in HSE06 is 3.87 eV, and without phonons nothing is absorbed between the two.", "The transition across r²SCAN+U's least direct gap is forbidden or nearly so: its Kane energy 2|p|²/m is under 0.01 eV. The first transition at that point whose mean Kane energy is 1 eV or more lies 2.50 eV higher.", "The polarisations' onsets lie close together: their spread, from where one reaches 1 per μm to where all do, is 0.05 eV.", "Up to 11 eV, the mean ε₂, smoothed by 0.1 eV, has peaks of 0.41 at 4.1 eV, 1.8 at 5.1 eV, 3.0 at 6.6 eV and 3.8 at 9.4 eV.", "In a magnet one shift for all transitions is crude, and those within an ion's own shell, which colour many such crystals, are missing. If p, d or f levels of Te form a band edge, spin–orbit coupling mixes them, which can brighten a weak or forbidden transition, though not one that parity forbids. The 4f electrons of Dy are held in the core, so every transition from or to them is missing, and the real crystal can absorb light below these onsets.", "The order of its spins splits polarisations that the given structure makes alike, so the spread of the onsets is unsure, and the birefringence may owe something to that order."]}, "run_times": {"this_property": ["Our DFT code, HSE06 single point with band energies (36 atoms, 16 k-points, bands at 8 k-points, spin-polarised): 17 min on 16 vCPUs (Intel Xeon).", "Our DFT code, r²SCAN+U single point with independent-particle optics (36 atoms, 128 k-points, 298 bands, k·p interpolation between the k-points, spin-polarised): 2.2 min on 16 vCPUs (AMD EPYC).", "Our DFT code, r²SCAN+U single point with independent-particle optics (36 atoms, 128 k-points, 1 k-point for the optics, 95 empty bands, spin-polarised): 43 s on 16 vCPUs (AMD EPYC).", "Together these used 5.2 vCPU-hours."]}}